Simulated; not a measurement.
{"material": "amorphous SiO₂/largely crystalline HfO₂ with an oxide layer of 75% Rb and 25% Ti", "family": "dipole layers between amorphous silica and largely crystalline hafnia", "design": {"dopant": "Ti", "codopant": "Rb", "share": 75}, "added_cations_1e14_per_cm2": {"Rb": 5.44, "Ti": 1.81}, "method": "Learned potentials made this structure. NEP89 quenched the two films, and PET-MAD relaxed them, and then, with every mass set to 25 u, melted the middle of the stack at 5000 K, held it at 3200 K for 4.5 ps, cooled it to 1400 K in 9 ps and then to 100 K, and relaxed it. r²SCAN at 500 eV (PAW, Γ point, dipole correction) then relaxed it for up to 12 steps, towards 0.12 eV/Å. Atoms tagged 0 stayed where the potentials put them, and those tagged 2 moved as one body. The undoped stacks' and crystalline oxides' values were calculated beforehand in the DFT code, with the same PAW files. A threshold shift is the vacuum step of a blank, which is the same stack with a layer of HfO₂, less this stack's.", "check_against_measurements": "This method missed its check: for six elements, differences between mean shifts were 0.32 V off, where 0.25 was allowed and predicting no change gives 0.44. That supports a large change's direction, and not its size. The other quantities are unchecked. No measured shift was compared for Rb. Measured with Ti alone, in other stacks: about +0.25 V for 1 nm of its oxide (Maeng et al., Applied Physics Letters 96, 082905, 2010).", "limits": "There is no silicon channel, gate metal or fixed charge, and the layer was put at the interface by hand. The potentials have no explicit long-range electrostatics. PET-MAD's energies favour large dipoles more than r²SCAN's do, so it probably exaggerates differences between layers. The slab's free faces can set its gap. The melt's height is fixed by an assumed volume for each oxide, which the added thickness mostly repeats.", "note": "This is one small glass. Its step scatters from glass to glass by 0.6 to 1.2 V, depending on the layer, so only the mean of many is a prediction. A state's shares are as the DFT code divides it among the atoms, and another division would give other shares.", "zero_of_the_shifts": "The blank only adds HfO₂ to HfO₂, which should shift nothing, yet its vacuum step lies 0.26 ± 0.05 V from that of the stack with no layer, for an unknown cause. So the zero of these shifts is unsure by about that much, and those from the blank were mostly more negative than the measured ones.", "threshold_shift_of_all_cells_V": {"mean": -1.564, "standard_error": 0.106, "cells": 126, "mean_from_the_stack_with_no_layer": -1.302}, "r2SCAN": {"vacuum_step_hafnia_less_silica_eV": 0.971, "slab_gap_eV": 3.196, "highest_filled_state_shares": {"Si": 0.0, "O": 0.95, "Hf": 0.05, "Ti": 0.0, "Rb": 0.0}, "lowest_empty_state_shares": {"Si": 0.37, "O": 0.61, "Hf": 0.0, "Ti": 0.0, "Rb": 0.02}, "threshold_shift_V": -1.593, "largest_force_left_eV_per_angstrom": 0.082, "dopants": {"Rb": {"effective_coordination_number": 5.98, "oxygen_bond_angstrom": 2.955, "share_of_its_oxygens_on_Si": 0.55, "share_of_its_oxygens_on_Hf": 0.41}, "Ti": {"effective_coordination_number": 3.88, "oxygen_bond_angstrom": 1.827, "share_of_its_oxygens_on_Si": 0.14, "share_of_its_oxygens_on_Hf": 0.71}}, "Si_O_Si_bridges": 46, "oxygens_on_one_Si": 4, "O_O_bonds": 0}, "structure_from_the_learned_potentials": {"cell_angstrom": [10.5, 10.5, 30.0], "elements": "Si O O Si Si O O O O Si O O O Si O Si O Si O O O O Si O Si Si Si Si O O Si O O O Si Si Si Si O O O O Si O O O Si O O O O O O O O Si O O O O O O O O O Si O Si O Si O Si O O O Hf O O Hf O Hf Hf Hf O O Hf Hf O Hf O O O Hf O Hf O O O O O Hf Hf O O Hf O Hf O O O O O O Hf Hf O O Hf O O O O O Hf O Hf O O O Hf O Hf O O O Hf Hf O O Hf O O O O Ti O Rb Rb Ti O Rb O O O Rb Rb Rb O O", "tags": "011110101110101011011100011100110011010010000101001111111101111000100001212211212121211222211211112122212211112111122122121122222212211212112121111111111111111", "positions_angstrom": [[6.169, 8.598, 8.811], [2.396, 9.802, 13.832], [9.94, 3.359, 9.739], [0.211, 8.994, 11.6], [8.692, 4.627, 13.616], [3.147, 6.063, 7.052], [4.168, 5.258, 13.93], [7.966, 6.501, 6.308], [5.552, 8.164, 10.258], [8.359, 7.467, 12.51], [9.941, 3.755, 14.258], [3.481, 0.656, 8.471], [7.397, 4.276, 14.456], [1.668, 5.991, 7.742], [6.834, 8.053, 12.682], [1.436, 3.488, 6.442], [4.615, 8.971, 14.958], [1.882, 0.567, 13.001], [7.749, 8.847, 9.002], [1.828, 4.522, 14.036], [5.051, 1.35, 10.49], [1.38, 7.853, 11.611], [9.06, 3.06, 6.788], [9.16, 4.525, 7.433], [2.323, 1.757, 8.659], [10.209, 4.072, 11.123], [4.171, 5.127, 12.319], [1.64, 6.449, 10.823], [2.502, 4.258, 5.429], [5.231, 5.897, 5.652], [8.868, 7.913, 9.664], [8.826, 4.176, 12.032], [0.892, 1.212, 9.181], [1.892, 6.64, 9.222], [5.48, 7.649, 11.806], [0.879, 3.326, 13.61], [6.396, 6.218, 6.796], [3.488, 8.539, 14.001], [6.425, 4.864, 7.733], [9.197, 1.808, 7.822], [8.799, 6.279, 13.525], [5.918, 7.503, 7.651], [6.14, 3.351, 7.156], [2.119, 2.193, 7.107], [5.834, 2.175, 8.225], [2.93, 2.754, 9.824], [3.899, 4.96, 6.079], [4.138, 8.215, 12.477], [10.445, 3.09, 5.848], [4.702, 3.563, 6.407], [2.556, 7.201, 14.442], [3.053, 1.307, 12.153], [0.29, 5.57, 10.981], [0.775, 3.225, 12.002], [5.44, 6.001, 11.759], [3.808, 2.261, 11.106], [2.868, 5.672, 11.522], [8.918, 1.033, 10.352], [7.493, 2.953, 6.273], [4.425, 3.57, 11.845], [8.344, 7.039, 10.946], [10.101, 8.847, 10.106], [1.313, 1.776, 14.013], [9.209, 6.753, 8.639], [0.376, 6.528, 6.821], [5.028, 0.92, 8.89], [9.476, 8.655, 12.66], [9.854, 1.72, 9.304], [5.696, 10.062, 8.39], [9.309, 6.097, 7.191], [1.32, 4.409, 7.802], [2.805, 5.602, 14.855], [7.382, 10.163, 22.753], [5.813, 10.146, 17.154], [2.128, 2.428, 24.518], [5.633, 3.799, 23.043], [9.154, 6.24, 20.615], [3.768, 0.711, 18.874], [3.884, 6.382, 24.146], [2.123, 8.759, 20.945], [2.132, 3.798, 23.045], [5.537, 9.988, 19.21], [9.132, 9.049, 23.046], [7.456, 0.796, 18.793], [5.635, 5.237, 24.569], [7.413, 2.152, 20.438], [0.385, 7.326, 20.417], [7.381, 7.637, 22.562], [0.384, 6.384, 24.146], [0.379, 7.636, 22.561], [9.132, 7.679, 24.519], [5.581, 8.758, 20.91], [2.141, 10.032, 19.394], [5.634, 10.487, 24.568], [2.172, 4.817, 19.15], [0.486, 0.695, 18.886], [0.454, 8.705, 18.914], [9.145, 3.532, 20.857], [2.129, 7.677, 24.521], [9.199, 8.756, 20.886], [2.131, 9.048, 23.047], [7.384, 6.384, 24.145], [3.877, 7.636, 22.562], [8.967, 10.017, 17.064], [0.382, 1.135, 24.143], [0.382, 10.162, 22.755], [0.395, 2.151, 20.419], [5.646, 6.233, 20.675], [3.837, 3.445, 18.876], [0.435, 3.463, 18.886], [0.378, 2.386, 22.559], [3.841, 8.722, 18.965], [8.896, 4.582, 17.004], [9.138, 4.786, 19.11], [7.384, 7.346, 20.431], [9.132, 10.487, 24.569], [3.876, 2.386, 22.56], [5.642, 4.755, 19.151], [0.384, 4.913, 22.756], [2.133, 10.486, 24.57], [2.142, 3.568, 20.851], [5.63, 2.429, 24.514], [2.137, 6.226, 20.642], [3.915, 7.326, 20.449], [2.135, 5.236, 24.571], [3.883, 1.135, 24.144], [9.129, 2.429, 24.515], [3.882, 4.912, 22.756], [5.63, 7.678, 24.517], [9.132, 3.8, 23.043], [5.629, 3.526, 20.857], [7.383, 1.135, 24.142], [3.882, 10.162, 22.756], [7.414, 3.427, 18.905], [3.921, 5.946, 18.89], [5.632, 9.05, 23.045], [3.874, 2.149, 20.41], [7.378, 2.388, 22.559], [5.649, 1.015, 20.571], [9.228, 9.961, 19.196], [9.133, 5.237, 24.569], [9.147, 0.993, 20.601], [7.383, 4.914, 22.753], [2.133, 1.009, 20.788], [7.401, 0.412, 16.998], [7.428, 2.009, 16.1], [7.451, 0.611, 12.46], [10.472, 2.058, 16.589], [7.386, 3.864, 16.363], [0.414, 5.958, 18.8], [4.174, 2.085, 16.362], [7.365, 5.967, 18.884], [5.861, 4.462, 17.028], [7.365, 8.785, 19.038], [0.008, 7.295, 16.371], [5.389, 7.292, 16.74], [6.899, 3.949, 10.289], [2.672, 5.304, 16.388], [0.747, 10.462, 12.003]]}, "structure_after_r2SCAN": {"cell_angstrom": [10.5, 10.5, 30.0], "elements": "Si O O Si Si O O O O Si O O O Si O Si O Si O O O O Si O Si Si Si Si O O Si O O O Si Si Si Si O O O O Si O O O Si O O O O O O O O Si O O O O O O O O O Si O Si O Si O Si O O O Hf O O Hf O Hf Hf Hf O O Hf Hf O Hf O O O Hf O Hf O O O O O Hf Hf O O Hf O Hf O O O O O O Hf Hf O O Hf O O O O O Hf O Hf O O O Hf O Hf O O O Hf Hf O O Hf O O O O Ti O Rb Rb Ti O Rb O O O Rb Rb Rb O O", "tags": "011110101110101011011100011100110011010010000101001111111101111000100001212211212121211222211211112122212211112111122122121122222212211212112121111111111111111", "positions_angstrom": [[6.169, 8.598, 8.811], [2.464, 9.688, 13.754], [10.006, 3.349, 9.753], [0.256, 8.934, 11.586], [8.955, 4.566, 13.696], [3.147, 6.063, 7.052], [4.506, 5.365, 13.777], [7.966, 6.501, 6.308], [5.563, 8.222, 10.266], [8.405, 7.407, 12.514], [10.409, 4.019, 14.225], [3.481, 0.656, 8.471], [7.876, 3.959, 14.666], [1.668, 5.991, 7.742], [6.896, 7.998, 12.699], [1.436, 3.488, 6.442], [4.447, 8.765, 15.21], [1.954, 0.47, 12.959], [7.749, 8.847, 9.002], [2.417, 4.164, 14.001], [5.07, 1.34, 10.469], [1.451, 7.835, 11.577], [9.06, 3.06, 6.788], [9.16, 4.525, 7.433], [2.323, 1.757, 8.659], [10.335, 4.016, 11.155], [4.313, 5.133, 12.194], [1.697, 6.419, 10.826], [2.502, 4.258, 5.429], [5.231, 5.897, 5.652], [8.868, 7.911, 9.668], [8.993, 4.023, 12.122], [0.892, 1.212, 9.181], [1.892, 6.64, 9.222], [5.562, 7.636, 11.79], [1.185, 3.276, 13.566], [6.396, 6.218, 6.796], [3.504, 8.391, 14.042], [6.425, 4.864, 7.733], [9.197, 1.808, 7.822], [8.796, 6.198, 13.513], [5.918, 7.503, 7.651], [6.14, 3.351, 7.156], [2.119, 2.193, 7.107], [5.834, 2.175, 8.225], [2.948, 2.754, 9.808], [3.899, 4.96, 6.079], [4.263, 8.161, 12.555], [10.445, 3.09, 5.848], [4.702, 3.563, 6.407], [2.593, 6.987, 14.275], [3.098, 1.259, 12.113], [0.351, 5.539, 11.015], [0.986, 3.205, 11.956], [5.538, 5.998, 11.545], [3.841, 2.245, 11.086], [2.952, 5.65, 11.475], [8.916, 1.067, 10.367], [7.493, 2.953, 6.273], [4.502, 3.554, 11.78], [8.379, 7.011, 10.939], [10.115, 8.829, 10.101], [1.339, 1.666, 13.938], [9.209, 6.753, 8.639], [0.376, 6.528, 6.821], [5.028, 0.92, 8.89], [9.553, 8.571, 12.662], [9.854, 1.72, 9.304], [5.696, 10.062, 8.39], [9.309, 6.097, 7.191], [1.32, 4.409, 7.802], [3.157, 5.478, 14.755], [8.233, 9.74, 22.806], [6.69, 9.679, 17.141], [2.979, 2.005, 24.572], [6.483, 3.376, 23.097], [9.986, 5.835, 20.696], [4.627, 0.305, 18.913], [4.735, 5.96, 24.199], [2.977, 8.348, 20.981], [2.982, 3.375, 23.099], [6.386, 9.56, 19.238], [9.982, 8.627, 23.099], [8.298, 0.404, 18.818], [6.485, 4.815, 24.623], [8.246, 1.753, 20.473], [1.219, 6.932, 20.492], [8.231, 7.215, 22.615], [1.235, 5.962, 24.199], [1.23, 7.214, 22.615], [9.982, 7.256, 24.572], [6.428, 8.351, 20.941], [2.989, 9.624, 19.432], [6.484, 10.065, 24.622], [2.984, 4.412, 19.297], [1.333, 0.306, 18.926], [1.29, 8.31, 18.975], [9.957, 3.119, 20.889], [2.98, 7.255, 24.574], [10.049, 8.351, 20.935], [2.982, 8.626, 23.101], [8.234, 5.961, 24.198], [4.727, 7.214, 22.616], [9.828, 9.621, 17.096], [1.233, 0.712, 24.197], [1.232, 9.739, 22.809], [1.238, 1.729, 20.48], [6.464, 5.832, 20.741], [4.646, 3.043, 18.955], [1.275, 3.066, 18.964], [1.229, 1.963, 22.613], [4.693, 8.313, 19.001], [9.698, 4.225, 17.074], [9.974, 4.401, 19.197], [8.217, 6.949, 20.495], [9.982, 10.065, 24.623], [4.726, 1.963, 22.613], [6.445, 4.38, 19.234], [1.234, 4.491, 22.81], [2.983, 10.064, 24.623], [2.975, 3.133, 20.93], [6.48, 2.006, 24.568], [2.969, 5.817, 20.751], [4.742, 6.933, 20.507], [2.985, 4.813, 24.624], [4.733, 0.712, 24.197], [9.98, 2.006, 24.568], [4.733, 4.49, 22.809], [6.48, 7.256, 24.571], [9.983, 3.377, 23.097], [6.494, 3.103, 20.894], [8.233, 0.713, 24.196], [4.732, 9.739, 22.809], [8.239, 3.004, 18.868], [4.72, 5.548, 18.949], [6.482, 8.627, 23.098], [4.725, 1.721, 20.468], [8.228, 1.966, 22.612], [6.507, 0.592, 20.597], [10.079, 9.56, 19.254], [9.984, 4.815, 24.623], [9.979, 0.584, 20.643], [8.234, 4.492, 22.807], [2.983, 0.585, 20.827], [8.263, 0.005, 17.046], [8.263, 1.612, 16.131], [8.402, 0.938, 13.013], [11.318, 1.74, 16.684], [8.152, 3.456, 16.602], [1.24, 5.557, 18.898], [4.987, 1.563, 16.468], [8.197, 5.558, 18.975], [6.601, 4.104, 17.148], [8.233, 8.392, 19.094], [0.628, 6.939, 16.549], [5.768, 6.897, 16.593], [7.053, 3.76, 10.334], [3.211, 5.253, 16.291], [0.779, 10.41, 11.975]]}, "run_times": ["melt and quench of 2 cells with the learned potential PET-MAD, 64 runs (159 atoms): 2,963 to 5,869 s each on 4 vCPUs (AMD EPYC, Intel Xeon).", "r²SCAN relaxation, 126 runs (159 atoms): 98 to 1,283 s each on 16 vCPUs (AMD EPYC, Intel Xeon).", "HSE06 single point, 4 runs (159 atoms): 597 to 708 s each on 16 vCPUs (AMD EPYC)."]}